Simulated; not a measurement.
{"formula": "Ta2RhPt6", "space_group": "C2/m", "property": "electric field gradients and quadrupole couplings", "method": {"name": "r²SCAN", "program": "dft", "known_error": "These runs use's own PAW data, which differ from the ground state's."}, "notes": ["The gradients are for atoms at rest. Vzz is the tensor's principal value of largest size. A coupling is the size of eQVzz/h, for the isotope's tabulated quadrupole moment Q (Stone, IAEA, INDC(NDS)-0833, 2021). A site's number counts its element's sites in the structure's order.", "Spin–orbit coupling is left out, which can move the gradients at and beside Ta and Pt. In our tests it moved some heavy elements' by next to nothing, and Bi's in Bi₂Se₃ by over half."], "caution": "Some of these results are doubtful; see the notes after them.", "structure": {"cell": {"a": 11.986, "b": 3.886, "c": 6.295, "beta": 108.31}, "sites": [["Ta", "4i", 0.4411, 0, 0.6801], ["Rh", "2a", 0, 0, 0], ["Pt", "4i", 0.1019, 0, 0.6662], ["Pt", "4i", 0.2182, 0, 0.3384], ["Pt", "4i", 0.3356, 0, 0.9958]], "relaxed_in": "r²SCAN", "starting_structure": "a calculated one from the Alexandria database"}, "values": {"sites": {"Ta": {"Vzz_1e21_V_per_m2": -5.05, "asymmetry": 0.97, "isotope": "181Ta", "quadrupole_coupling_size_MHz": 387, "highest_NQR_line_MHz": 74.5}, "Rh": {"Vzz_1e21_V_per_m2": -7.12, "asymmetry": 0.26}, "Pt1": {"Vzz_1e21_V_per_m2": -11.9, "asymmetry": 0.32, "Vzz_axis": "towards a neighbouring Pt"}, "Pt2": {"Vzz_1e21_V_per_m2": -6.62, "asymmetry": 0.34, "Vzz_axis": "at 81° to its shortest bond (to Ta)"}, "Pt3": {"Vzz_1e21_V_per_m2": 5.37, "asymmetry": 0.0, "Vzz_axis": "at 17° to its shortest bond (to Ta)"}}}, "ground_state": {"method": "r²SCAN", "program": "dft", "energy_above_hull_meV_per_atom": 35, "magnetic_order": "none"}, "notes_on_the_results": {"notes": ["By Löwdin's projections in the DFT code, Pt1's d orbitals hold 8.91 electrons, and dxy + dx²−y² − (dxz + dyz)/2 − dz² is −0.06, with z along the axis of Vzz; Pt2's d orbitals hold 8.93 electrons, and dxy + dx²−y² − (dxz + dyz)/2 − dz² is −0.01, with z along the axis of Vzz; Pt3's d orbitals hold 8.91 electrons, and dxy + dx²−y² − (dxz + dyz)/2 − dz² is +0.08, with z along the axis of Vzz. These counts move charge from anions to cations, so they compare only between sites with like neighbours, and to about 0.03 electron. A positive imbalance makes Vzz more positive, but uneven p orbitals, which aren't counted, often outweigh it.", "The gradient at Pt1, Pt2 and Pt3 is what is left of large parts that cancel.", "At Ta and Rh, a coarser mesh of k-points may change the gradient by up to a quarter, or by 0.04 × 10²¹ V/m² where it is small.", "We haven't compared a gradient at Pt1, Pt2 and Pt3 with measurement, so the known error doesn't cover it.", "Where the asymmetry is near 1, Vzz's sign and axis say little."]}, "run_times": {"this_property": ["r²SCAN single point with electric field gradients (9 atoms, 3,087 k-points): 1.8 min on 16 vCPUs (Intel Xeon).", "r²SCAN single point with electric field gradients on a coarser k-mesh as a check (9 atoms, 1,470 k-points): 69 s on 4 vCPUs (Intel Xeon).", "r²SCAN single point (9 atoms, 720 k-points): 17 s on 16 vCPUs (AMD EPYC).", "Together these used 38 vCPU-minutes."]}}